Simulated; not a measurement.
{"formula": "WPt2", "space_group": "I4/mmm", "property": "optical response and colour of a metal", "method": {"name": "r²SCAN", "program": "dft", "known_error": "In our tests on 21 metals, its reflectance near 633 nm missed the measured one by 4 percentage points in the median, but by 19 to 28 in copper, TiN and AuAl₂, and in an earlier test by 38 in VN."}, "notes": ["The spectrum is that of independent particles, without local fields or spin–orbit coupling. The free electrons' damping isn't calculated, but taken as 0.1 eV. The transitions between bands are smeared by 0.1 eV, and their lifetimes, which would smooth peaks and dips, are left out.", "A reflectance is a flat surface's at normal incidence, and the colour is that of its mirror reflection in daylight. They and ε are means over polarisations. The film is free-standing and has that mean ε, and the sunlight is AM1.5G. The sphere is far smaller than the wavelength, and a value for a range is a mean over photon energy.", "The lowest plasmon is taken as the first energy at which ε₁ rises through zero with an ε₂ under 2, or under 5 if that zero is sharp. The strongest peak of energy loss can lie far higher. Over 8 eV ε₁ often grazes zero, so the plasmon can be many eV wide, and another zero could have counted. Its energy hasn't been tested against measurement."], "caution": "The crystal's structure or ground state is in some doubt; see the notes after the results.", "structure": {"cell": {"a": 2.771, "c": 11.983}, "sites": [["W", "2a", 0, 0, 0], ["Pt", "4e", 0, 0, 0.3411]], "relaxed_in": "r²SCAN", "starting_structure": "a calculated one from the Alexandria database"}, "values": {"unscreened_plasma_energy_of_free_electrons_eV": 6.89, "least_unscreened_plasma_energy_over_polarisations_eV": 4.82, "polarisation_of_plasmon_and_onset": "across c", "lowest_plasmon_eV": 13.75, "interband_onset_eV": null, "reflectance_percent": {"450 nm": 58, "550 nm": 64, "633 nm": 68, "650 nm": 69}, "permittivity_at_633_nm": {"ε1": -13, "ε2": 25}, "interband_ε2": {"0.5 eV": 98, "0.75 eV": 65, "1 eV": 54, "1.25 eV": 44, "1.5 eV": 37, "2 eV": 24, "3 eV": 15, "5 eV": 11}, "plasmonic_quality_−ε1/ε2_at_633_nm": 0.51, "colour_CIELAB": {"L*": 84, "a*": 1, "b*": 6, "C*": 6}, "sunlight_absorbed_by_an_opaque_piece_percent": 30, "daylight_through_a_10_nm_film_percent": 19, "width_of_hyperbolic_range_eV": 0.0, "absorption_of_a_small_sphere_in_water_um2_per_um3": {"400 to 700 nm": 13, "700 to 1350 nm": 2.8}, "mean_interband_ε2_from_800_to_2500_nm": 57}, "ground_state": {"method": "r²SCAN", "program": "dft", "energy_above_hull_meV_per_atom": 52, "magnetic_order": "none"}, "notes_on_the_results": {"notes": ["The free electrons' plasma energy is 6.89 eV (7.7 across c and 4.8 along c). The plasmon is given for light polarised across c, where the crystal conducts best. With the transitions between bands, the lowest plasmon lies at 13.75 eV, where that polarisation's ε₁ rises through zero and ε₂, with the free electrons' part, is 1.6.", "For light polarised across c, the ε₂ of the transitions between bands is already over 1 at 0.3 eV, the lowest energy that is looked at, so no onset is given. A clear window, in which it stays under 1 just above the plasmon, is looked for only where the plasmon lies under 5 eV.", "The absorption of a small sphere of it in water has no strong, clear peak between 0.5 and 5 eV, but rises to 51 μm² per μm³ by 5 eV. The sphere's plasmon needs ε₁ near −3.5 and a small ε₂.", "From 2.70 eV to 4.55 eV, ε₁ is negative for one polarisation and positive for another, and that is the widest of several such stretches. But to count as hyperbolic it has to be larger in size than ε₂ in both, and no such range is 0.05 eV wide. Within that stretch it comes nearest at 2.99 eV, where ε is −5.7 + 16i across c and 4.9 + 14i along c.", "The remaining notes are on the crystal's structure and ground state.", "The crystal lies 52 meV per atom above another structure of this formula, one from the Materials Project in space group Immm."]}, "run_times": {"this_property": ["r²SCAN single point with independent-particle optics (3 atoms, 1,600 k-points, 57 bands, k·p interpolation between the k-points): 58 s on 4 vCPUs (Intel Xeon)."]}}